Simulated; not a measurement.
{"fragment": "cyclo[CH(CH2CH3)CH2CH2CH2CH2CH2]", "formula": "C8H16", "face": "Ru(10-15)", "about": "Part of a network of reactions for the thermal atomic layer deposition of Ru on itself. The slab was cut from the crystal at rev-vdW-DF2's lattice (a = 2.711, c = 4.276 Å), and is 7.2 Å thick, with its lowest 50% of atoms held. It has narrow (0001) terraces, between steps of both close-packed sorts. In rev-vdW-DF2's tests of this slab with Cl, CO and an adatom, a finer k-mesh than the energies' moved an energy of adsorption by up to 0.01 eV (0.6%), a wider cell (where the site was the same) by 0.01 eV (0.6%), and more held layers by 0.13 eV (7.0%), where the percentages are of those energies' mean size.", "method": "Plane-wave PAW DFT. rev-vdW-DF2 made the structures and vibrations, from starts that learned potentials proposed, and r²SCAN+rVV10, optB88-vdW and RPBE are single points on those structures. optB88-vdW is close kin to rev-vdW-DF2, so their agreement shows little, and RPBE has no dispersion, so it binds large fragments too weakly. A star marks what is adsorbed. Each fragment is alone in its cell on a clean face, where a film that grows is crowded and rough. Energies are electronic, with no zero-point energy unless they say so. The slab is Ru80, with its lowest 40 atoms held, in a cell of 1.35 nm² by 25 Å, with a dipole correction. Its k-mesh is 2×2 shifted for structures and 3×3 for energies, which are extrapolated from a Gaussian smearing of 0.2 eV. Each energy had a search for lower electronic states. rev-vdW-DF2's also tested for a magnet, and the other methods have spin only where it found one. Free molecules and solids were relaxed in rev-vdW-DF2 too, in cells and meshes of their own, and each method has one cutoff for them and the slab. Atoms count as bonded within 1.22 times the sum of their covalent radii plus 0.1 Å, and hollows of different stacking aren't told apart. Wavenumbers are with the slab held still, so by the reduced mass the stretch of a bond to one of its atoms is too low, by up to about half where that atom is much the lighter.", "search": "The learned potential PET-MAD relaxed 112 starts, which were made by docking it at random sites. It then tried 96 changes to the lowest. Another learned potential relaxed 144 more starts. DFT relaxed 5 of the proposed structures.", "known_errors": ["Against 9 binding energies of H, O and small molecules on Ru, Rh and Ir, derived from measurements, the mean absolute error was 0.33 eV (29% of the mean size) in rev-vdW-DF2, 0.49 (43%) in r²SCAN+rVV10, 0.33 (29%) in optB88-vdW and 0.29 (25%) in RPBE. In rev-vdW-DF2, all of them were too strong. RPBE's error is mostly that of NH₃ and two alkanes, which it binds too weakly or not at all. In rev-vdW-DF2, 7 differences between them of over 0.2 eV (0.61 on average) were 25% off, and 100% had the right sign. So rev-vdW-DF2 missed our pass mark (0.2 eV and 25%, with differences under 50% off and 85% right in sign). Trends between faces are barely tested. No measured case had a halogen, a precursor or a large ligand, or was on Mo or a compound.", "A random 75 early fragments were searched again, about three times as hard and from another seed. In rev-vdW-DF2 that found a state over 0.1 eV lower (3% of a mean formation energy) in 6 of them, by at most 0.8 eV. The larger ones among them had had about 50 to 65 starts on PET-MAD, where later ones have 112."], "adsorption_energy_eV": {"reaction": "cyclo[CH(CH2CH3)CH2CH2CH2CH2CH2](g) → cyclo[CH(CH2CH3)CH2CH2CH2CH2CH2]*", "rev-vdW-DF2": -1.14, "r²SCAN+rVV10": -1.48, "optB88-vdW": -1.21, "RPBE": 0.34, "range": "1.82 eV, 175% of their mean size (0.34 eV without RPBE)", "signs": "differ, but only by RPBE's"}, "formation_energy_eV": {"reaction": "8 CH4(g) → cyclo[CH(CH2CH3)CH2CH2CH2CH2CH2]* + 8 H2(g)", "rev-vdW-DF2": 3.86, "r²SCAN+rVV10": 4.22, "optB88-vdW": 3.81, "RPBE": 6.65, "range": "2.84 eV, 61% of their mean size (0.41 eV without RPBE)", "signs": "agree"}, "desorption": {"about": "Whole, by detailed balance with an ideal gas, assuming that every collision sticks with no barrier, on 15 sites a nm². It may react sooner. The adsorbate's atoms vibrate harmonically on a rigid slab, with imaginary modes and those under 50 cm⁻¹ raised to that, which understates the entropy of what is loosely bound.", "°C": [200, 300, 400], "rev-vdW-DF2_zero_point_change_on_adsorbing_eV": -0.08, "free_energy_of_adsorption_at_10_Pa_eV": {"rev-vdW-DF2": [0.09, 0.35, 0.62], "r²SCAN+rVV10": [-0.25, 0.02, 0.28], "optB88-vdW": [0.02, 0.29, 0.55]}, "log10_rate_constant_per_s": {"rev-vdW-DF2": [4.8, 7.0, 8.4], "r²SCAN+rVV10": [1.2, 4.0, 5.9], "optB88-vdW": [4.1, 6.4, 7.9], "range": [3.6, 3.0, 2.5]}, "unbound_at_this_structure_or_too_weakly_bound_for_a_rate_in": ["RPBE"]}, "in_rev-vdW-DF2": {"bonded": "C to 1 Ru", "bonds_to_the_slab_Å": {"C22–Ru(s)": [2.53]}, "own_bonds_Å": {"C1–C5": 1.52, "C5–C8": 1.54, "C8–C10": 1.54, "C10–C13": 1.53, "C13–C16": 1.53, "C16–C19": 1.53, "C8–C22": 1.53, "C19–C22": 1.53, "C22–H23": 1.14}, "bader_charge_e": 0.0, "bader_charges_e": {"C1": 0.03, "C5": -0.03, "C8": 0.07, "C10": 0.03, "C13": 0.05, "C16": 0.04, "C19": 0.04, "C22": -0.05}, "work_function_eV": {"clean": 4.87, "with_it": 4.11}, "d_band_centre_of_the_bonded_atoms_when_clean_eV": -1.32, "largest_move_of_a_slab_atom_Å": 0.04, "wavenumbers_cm-1": "26 40 52 73 94 110 122 154 211 236 259 333 358 429 450 483 541 760 785 830 837 856 884 896 928 962 998 1010 1027 1032 1068 1077 1080 1146 1154 1188 1204 1220 1227 1247 1254 1283 1293 1312 1321 1327 1335 1357 1404 1419 1422 1426 1432 1436 1457 1475 2463 2550 2714 2738 2823 2851 2854 2871 2902 2908 2926 2962 2965 2968 2974 3016", "poses_and_their_eV_above_it_on_the_structures_mesh": [["C to 1 Ru", 0.0], ["no bond to the slab", 0.12], ["C to 1 Ru; H to 1 Ru", 0.12], ["H to 1 Ru", 0.14]], "structure_Å": "C1 0.00 0.00 2.98; H2 0.39 0.02 4.00; H3 0.37 0.90 2.45; H4 -1.10 0.08 3.02; C5 0.44 -1.26 2.24; H6 1.56 -1.22 2.10; H7 -0.09 -1.28 1.24; C8 0.10 -2.60 2.93; H9 0.54 -2.57 3.95; C10 -1.41 -2.82 3.04; H11 -1.88 -2.00 3.62; H12 -1.85 -2.77 2.02; C13 -1.76 -4.17 3.68; H14 -2.85 -4.30 3.69; H15 -1.42 -4.17 4.73; C16 -1.10 -5.33 2.93; H17 -1.33 -6.29 3.43; H18 -1.52 -5.40 1.91; C19 0.41 -5.14 2.82; H20 0.89 -5.20 3.82; H21 0.86 -5.95 2.21; C22 0.73 -3.79 2.19; H23 0.22 -3.79 1.17; H24 1.84 -3.64 2.11; Ru(s) 1.77 -3.75 -0.12"}, "run_times": ["a search for a fragment's poses with the learned potential PET-MAD (104 atoms): 858 s on 16 vCPUs (AMD EPYC).", "relaxations with a learned potential, and not DFT (104 atoms): 41 s on one shared H100.", "rev-vdW-DF2 relaxation of a slab, 6 runs (80 to 104 atoms): 45 to 531 s each on 16 vCPUs (AMD EPYC, Intel Xeon).", "rev-vdW-DF2 single point on a slab, with a search for lower electronic states, 3 runs (80 to 104 atoms): 31 to 673 s each on 16 vCPUs (AMD EPYC, Intel Xeon).", "r²SCAN+rVV10 single point on a slab, with a search for lower electronic states, 2 runs (80 to 104 atoms): 170 to 241 s each on 16 vCPUs (AMD EPYC).", "optB88-vdW single point on a slab, with a search for lower electronic states, 2 runs (80 to 104 atoms): 45 to 108 s each on 16 vCPUs (AMD EPYC).", "RPBE single point on a slab, with a search for lower electronic states, 2 runs (80 to 104 atoms): 39 to 78 s each on 16 vCPUs (AMD EPYC).", "rev-vdW-DF2 force constants of an adsorbate by finite differences in the DFT code, 4 runs (104 atoms): 843 to 2,900 s each on 16 vCPUs (AMD EPYC, Intel Xeon)."]}